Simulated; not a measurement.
{"formula": "YMgTiS4", "space_group": "Imma", "property": "magnetic ground state among collinear orders", "method": {"name": "r²SCAN", "program": "dft", "known_error": "On insulators without a U in our tests, it told rightly whether a magnet has a net moment or is an antiferromagnet in 124 of 135, missed measured ordered moments by 0.4 μB on average, and gave an order to 9 of 22 that really have none. Its competing phases and elements may have used any of our builds. Put on one zero, their energies agreed within 0.13 meV per atom in nine of ten, but about one magnetic run in fifty ended in another state."}, "notes": ["The moments are spins alone, and a site's is that within a sphere whose radius is about 0.4 of its atom's shortest bond."], "caution": "Some of these results are doubtful; see the notes after them.", "values": {"magnetic_order": "antiferromagnetic", "kind_of_order_is_decided_in_this_method": true, "net_moment_μB_per_formula_unit": 0.0, "site_moments_μB": {"Ti": [0.77, -0.77]}, "list_of_orders": [{"order": "the ground state's order (spins opposed in all of the Ti–Ti pairs at 3.75 Å and all at 6.63 Å)", "energy_meV_per_magnetic_atom": -5.7}, {"order": "spins opposed in all of the Ti–Ti pairs at 3.75 Å and half at 6.63 Å", "energy_meV_per_magnetic_atom": -5.1}, {"order": "spins opposed in all of the Ti–Ti pairs at 3.75 Å and none at 6.63 Å", "energy_meV_per_magnetic_atom": -4.4}, {"order": "spins opposed in half of the Ti–Ti pairs at 3.75 Å and half at 6.63 Å", "energy_meV_per_magnetic_atom": -1.7}, {"order": "parallel spins", "energy_meV_per_magnetic_atom": 0}]}, "structure": {"cell": {"a": 7.489, "b": 7.736, "c": 10.759}, "sites": [["Y", "4a", 0, 0, 0], ["Mg", "4e", 0, 0.25, 0.6274], ["Ti", "4c", 0.25, 0.25, 0.25], ["S", "8h", 0, 0.0245, 0.2524], ["S", "8i", 0.2495, 0.25, 0.0173]], "relaxed_in": "r²SCAN", "starting_structure": "a calculated one from the Materials Project"}, "ground_state": {"method": "r²SCAN", "program": "dft", "energy_above_hull_meV_per_atom": 69}, "notes_on_the_results": {"notes": ["By their coarse meshes of k-points, the list's energies can be several meV off.", "Spins are opposed in all of the Ti–Ti pairs at 3.74 Å. The spins form alternating (101) layers, 3.1 Å apart.", "This is the lowest state found from eight collinear starts. The list's distances and energies, per Ti, are from rougher runs with fewer k-points, on the structure relaxed from parallel spins. With the two compared states relaxed and with the full k-points, this state lies 7.1 meV per Ti below parallel spins. The list leaves out further states, from +0.5 up.", "Calculated moments can open a gap as narrow as this crystal's in one that is really a metal, as r²SCAN's do in TaSe₂, though a real gap may also be wider."]}}